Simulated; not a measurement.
{"material": "amorphous SiO₂/largely crystalline HfO₂ with an oxide layer of 50% Ge and 50% Y", "family": "dipole layers between amorphous silica and largely crystalline hafnia", "design": {"dopant": "Y", "codopant": "Ge", "share": 50}, "added_cations_1e14_per_cm2": {"Ge": 3.63, "Y": 3.63}, "method": "Learned potentials made this structure. NEP89 quenched the two films, and PET-MAD relaxed them, and then, with every mass set to 25 u, melted the middle of the stack at 5000 K, held it at 3200 K for 4.5 ps, cooled it to 1400 K in 9 ps and then to 100 K, and relaxed it. r²SCAN at 500 eV (PAW, Γ point, dipole correction) then relaxed it for up to 12 steps, towards 0.12 eV/Å. Atoms tagged 0 stayed where the potentials put them, and those tagged 2 moved as one body. The undoped stacks' and crystalline oxides' values were calculated beforehand in the DFT code, with the same PAW files. A threshold shift is the vacuum step of a blank, which is the same stack with a layer of HfO₂, less this stack's.", "check_against_measurements": "This method missed its check: for six elements, differences between mean shifts were 0.32 V off, where 0.25 was allowed and predicting no change gives 0.44. That supports a large change's direction, and not its size. The other quantities are unchecked. No measured shift was compared for Ge. Measured with Y alone, in other stacks: −0.14 V for 0.1 nm of its oxide, and −0.22 V for 0.7 nm (Zheng et al., IEEE Transactions on Electron Devices, 2022).", "limits": "There is no silicon channel, gate metal or fixed charge, and the layer was put at the interface by hand. The potentials have no explicit long-range electrostatics. PET-MAD's energies favour large dipoles more than r²SCAN's do, so it probably exaggerates differences between layers. The slab's free faces can set its gap. The melt's height is fixed by an assumed volume for each oxide, which the added thickness mostly repeats.", "note": "This is one small glass. Its step scatters from glass to glass by 0.6 to 1.2 V, depending on the layer, so only the mean of many is a prediction. A state's shares are as the DFT code divides it among the atoms, and another division would give other shares.", "zero_of_the_shifts": "The blank only adds HfO₂ to HfO₂, which should shift nothing, yet its vacuum step lies 0.26 ± 0.05 V from that of the stack with no layer, for an unknown cause. So the zero of these shifts is unsure by about that much, and those from the blank were mostly more negative than the measured ones. This layer's mean shift is negative from the blank and positive from the stack with no layer, so the calculation doesn't show which way it moves a threshold.", "threshold_shift_of_all_cells_V": {"mean": -0.162, "standard_error": 0.073, "cells": 127, "mean_from_the_stack_with_no_layer": 0.098}, "r2SCAN": {"vacuum_step_hafnia_less_silica_eV": -1.089, "slab_gap_eV": 4.577, "highest_filled_state_shares": {"Si": 0.0, "O": 0.95, "Hf": 0.04, "Ge": 0.0, "Y": 0.0}, "lowest_empty_state_shares": {"Si": 0.0, "O": 0.41, "Hf": 0.59, "Ge": 0.0, "Y": 0.0}, "threshold_shift_V": -0.307, "largest_force_left_eV_per_angstrom": 0.075, "dopants": {"Ge": {"effective_coordination_number": 3.96, "oxygen_bond_angstrom": 1.756, "share_of_its_oxygens_on_Si": 0.47, "share_of_its_oxygens_on_Hf": 0.27}, "Y": {"effective_coordination_number": 5.47, "oxygen_bond_angstrom": 2.256, "share_of_its_oxygens_on_Si": 0.3, "share_of_its_oxygens_on_Hf": 0.7}}, "Si_O_Si_bridges": 41, "oxygens_on_one_Si": 14, "O_O_bonds": 0}, "structure_from_the_learned_potentials": {"cell_angstrom": [10.5, 10.5, 29.0], "elements": "Si O O Si O O O O O O O O O O Si O O O O Si O Si O Si O O O Si O O Si O Si Si O O O O O Si O O Si Si Si Si Si O O O O O O Si Si O O O Si Si Si Si O O O O O O Si Si O O O O Hf O O Hf Hf O O Hf O O O O O Hf Hf O O Hf Hf O O Hf O O O O O Hf O O O Hf Hf Hf O O Hf O O O Hf O O O O O O O O Hf O Hf Hf Hf Hf O O O O O O O O Hf Hf Hf Hf O O O O Ge Y Ge Y Ge O O O O O Y O O O Ge O O O O O Y", "tags": "1001111100110100100000001010110110011001000101000001100100111100111110012212212222211111122211212111212122211212122211221122112121112212122211111111111111111111111111", "positions_angstrom": [[5.823, 5.776, 9.741], [6.033, 1.217, 6.254], [3.886, 8.082, 8.57], [9.299, 6.584, 15.204], [0.934, 9.811, 10.126], [0.147, 6.048, 11.864], [9.798, 0.931, 9.606], [6.758, 4.568, 10.268], [4.447, 2.524, 7.98], [1.002, 2.716, 5.217], [9.189, 5.387, 14.076], [7.505, 2.004, 10.499], [8.086, 0.843, 7.94], [0.271, 2.233, 14.791], [3.244, 1.565, 8.51], [6.092, 9.52, 7.786], [8.925, 3.505, 16.649], [9.304, 9.105, 7.989], [6.905, 5.936, 5.982], [1.547, 9.244, 5.821], [5.449, 5.414, 8.233], [9.769, 4.477, 8.45], [0.288, 3.91, 7.349], [2.596, 6.413, 5.944], [5.742, 0.483, 12.537], [10.462, 9.365, 5.542], [8.643, 9.347, 10.537], [6.982, 0.121, 6.956], [7.89, 9.508, 15.17], [1.235, 1.163, 12.173], [2.14, 1.703, 5.832], [8.132, 6.775, 12.066], [9.519, 9.367, 14.938], [4.805, 9.402, 8.757], [7.857, 9.764, 5.888], [8.834, 3.264, 8.863], [9.907, 7.885, 14.48], [8.753, 5.523, 7.759], [1.642, 5.239, 5.346], [1.947, 0.392, 10.94], [5.622, 3.816, 6.081], [9.032, 7.354, 5.925], [8.516, 5.862, 6.195], [5.912, 1.85, 13.428], [4.952, 2.414, 6.43], [9.855, 9.809, 9.481], [9.152, 8.893, 6.353], [4.192, 6.049, 5.924], [2.104, 0.169, 5.28], [2.278, 7.878, 5.239], [9.487, 4.816, 5.334], [2.585, 1.588, 9.991], [9.616, 7.18, 9.72], [5.515, 5.344, 6.597], [2.284, 7.912, 8.321], [5.348, 9.58, 10.287], [2.138, 6.531, 7.499], [2.01, 1.713, 7.468], [8.485, 1.758, 9.222], [0.412, 6.407, 10.271], [9.176, 5.554, 12.441], [7.255, 3.429, 11.268], [3.814, 0.082, 8.348], [1.738, 9.137, 7.424], [0.279, 4.948, 9.603], [7.116, 2.152, 14.52], [4.555, 5.907, 10.682], [3.218, 10.094, 11.596], [4.831, 9.807, 11.827], [0.465, 4.179, 5.759], [3.65, 2.209, 5.482], [4.991, 8.499, 12.754], [7.28, 10.139, 23.717], [2.032, 3.128, 23.734], [7.613, 8.422, 19.604], [2.032, 10.132, 23.722], [4.475, 6.625, 23.783], [2.413, 8.418, 19.673], [5.904, 3.128, 22.242], [9.719, 3.132, 23.78], [7.279, 3.135, 23.71], [0.659, 10.133, 22.25], [9.721, 6.635, 23.774], [2.359, 0.209, 14.726], [6.213, 1.589, 18.082], [1.071, 8.429, 18.18], [0.913, 3.12, 20.157], [4.9, 3.201, 18.068], [7.428, 4.84, 19.7], [2.031, 6.635, 23.732], [4.475, 3.123, 23.778], [0.661, 3.134, 22.259], [4.829, 6.622, 18.43], [6.109, 3.08, 12.365], [10.044, 4.883, 21.965], [10.18, 10.102, 18.378], [2.068, 8.38, 21.77], [0.887, 10.141, 20.119], [6.236, 10.084, 20.017], [3.418, 2.96, 19.467], [7.316, 8.382, 21.765], [6.358, 8.338, 15.84], [10.042, 8.384, 21.959], [0.969, 6.637, 20.11], [2.071, 4.885, 21.777], [8.574, 8.383, 23.347], [3.324, 1.375, 23.355], [7.535, 1.38, 19.585], [3.819, 8.308, 18.198], [7.318, 4.89, 21.761], [2.277, 4.854, 19.636], [4.474, 10.125, 23.781], [9.045, 8.4, 18.159], [9.721, 10.133, 23.773], [8.571, 1.383, 23.344], [7.314, 1.384, 21.759], [10.133, 10.052, 16.269], [6.191, 6.692, 20.024], [10.043, 1.386, 21.96], [4.788, 1.376, 21.959], [3.443, 6.584, 19.961], [6.388, 4.831, 17.979], [4.793, 4.879, 21.968], [3.323, 8.375, 23.356], [6.112, 3.182, 20.087], [10.163, 3.076, 18.239], [8.571, 4.883, 23.347], [2.148, 1.401, 19.704], [5.905, 10.129, 22.248], [8.713, 10.156, 19.881], [3.374, 10.318, 19.698], [8.688, 3.238, 19.596], [2.068, 1.388, 21.771], [4.791, 8.377, 21.965], [6.43, 8.43, 17.819], [7.281, 6.634, 23.726], [0.759, 4.813, 18.273], [0.662, 6.634, 22.256], [5.91, 6.629, 22.253], [3.326, 4.876, 23.361], [10.348, 6.789, 18.352], [5.004, 6.762, 16.277], [10.148, 6.212, 16.469], [3.095, 5.718, 14.324], [8.712, 6.376, 19.516], [4.44, 5.348, 15.291], [4.39, 6.469, 12.665], [8.153, 7.664, 10.533], [4.91, 10.227, 18.184], [0.969, 0.959, 13.89], [6.717, 7.174, 9.71], [4.982, 9.9, 15.797], [9.995, 10.398, 13.781], [1.658, 7.33, 9.774], [7.724, 6.758, 15.645], [8.915, 1.516, 15.646], [0.907, 1.438, 18.116], [8.9, 1.237, 17.964], [3.794, 1.49, 17.068], [3.857, 0.792, 15.433], [8.61, 4.105, 11.94], [4.499, 1.906, 14.247], [5.78, 5.463, 14.082], [5.021, 3.867, 16.067], [3.695, 4.982, 18.076], [7.189, 4.427, 15.596]]}, "structure_after_r2SCAN": {"cell_angstrom": [10.5, 10.5, 29.0], "elements": "Si O O Si O O O O O O O O O O Si O O O O Si O Si O Si O O O Si O O Si O Si Si O O O O O Si O O Si Si Si Si Si O O O O O O Si Si O O O Si Si Si Si O O O O O O Si Si O O O O Hf O O Hf Hf O O Hf O O O O O Hf Hf O O Hf Hf O O Hf O O O O O Hf O O O Hf Hf Hf O O Hf O O O Hf O O O O O O O O Hf O Hf Hf Hf Hf O O O O O O O O Hf Hf Hf Hf O O O O Ge Y Ge Y Ge O O O O O Y O O O Ge O O O O O Y", "tags": "1001111100110100100000001010110110011001000101000001100100111100111110012212212222211111122211212111212122211212122211221122112121112212122211111111111111111111111111", "positions_angstrom": [[5.876, 5.894, 9.68], [6.033, 1.217, 6.254], [3.886, 8.082, 8.57], [8.659, 7.034, 14.831], [0.92, 9.8, 10.024], [0.005, 6.08, 11.832], [9.79, 0.964, 9.596], [6.878, 4.716, 10.128], [4.447, 2.524, 7.98], [1.002, 2.716, 5.217], [8.775, 5.672, 13.926], [7.427, 2.057, 10.434], [8.086, 0.843, 7.94], [-0.259, 2.693, 14.314], [3.244, 1.565, 8.51], [6.092, 9.52, 7.786], [8.317, 4.018, 16.28], [9.304, 9.105, 7.989], [6.905, 5.936, 5.982], [1.547, 9.244, 5.821], [5.449, 5.414, 8.233], [9.769, 4.477, 8.45], [0.288, 3.91, 7.349], [2.596, 6.413, 5.944], [5.458, 0.745, 12.444], [10.462, 9.365, 5.542], [8.614, 9.397, 10.473], [6.982, 0.121, 6.956], [7.2, 9.916, 14.694], [0.97, 1.276, 11.919], [2.14, 1.703, 5.832], [7.979, 6.776, 11.803], [8.822, 9.82, 14.514], [4.805, 9.402, 8.757], [7.857, 9.764, 5.888], [8.834, 3.266, 8.838], [9.241, 8.332, 14.065], [8.753, 5.523, 7.759], [1.642, 5.239, 5.346], [1.836, 0.432, 10.87], [5.622, 3.816, 6.081], [9.032, 7.354, 5.925], [8.516, 5.862, 6.195], [5.426, 2.208, 13.188], [4.952, 2.414, 6.43], [9.835, 9.845, 9.439], [9.152, 8.893, 6.353], [4.192, 6.049, 5.924], [2.104, 0.169, 5.28], [2.278, 7.878, 5.239], [9.487, 4.816, 5.334], [2.6, 1.596, 9.986], [9.663, 7.255, 9.635], [5.515, 5.344, 6.597], [2.284, 7.912, 8.321], [5.219, 9.558, 10.355], [2.138, 6.531, 7.499], [2.01, 1.713, 7.468], [8.466, 1.776, 9.213], [0.378, 6.423, 10.264], [8.997, 5.6, 12.327], [7.152, 3.516, 11.139], [3.814, 0.082, 8.348], [1.738, 9.137, 7.424], [0.264, 4.962, 9.606], [6.484, 2.605, 14.366], [4.632, 6.069, 10.628], [3.041, 10.086, 11.623], [4.676, 9.958, 11.859], [0.465, 4.179, 5.759], [3.65, 2.209, 5.482], [4.868, 8.752, 12.97], [6.577, 10.64, 23.275], [1.329, 3.629, 23.292], [6.866, 8.895, 19.122], [1.329, 10.634, 23.28], [3.773, 7.126, 23.341], [1.728, 8.92, 19.228], [5.202, 3.63, 21.8], [9.017, 3.633, 23.338], [6.577, 3.637, 23.268], [-0.044, 10.635, 21.808], [9.018, 7.137, 23.332], [1.723, 0.596, 14.497], [5.54, 2.068, 17.67], [0.359, 8.935, 17.775], [0.213, 3.598, 19.725], [4.204, 3.658, 17.678], [6.716, 5.339, 19.268], [1.329, 7.137, 23.29], [3.773, 3.624, 23.336], [-0.041, 3.636, 21.817], [4.141, 7.144, 17.941], [5.818, 3.284, 12.029], [9.342, 5.384, 21.523], [9.471, 10.589, 17.97], [1.365, 8.882, 21.328], [0.19, 10.659, 19.687], [5.532, 10.559, 19.564], [2.71, 3.457, 19.057], [6.614, 8.884, 21.323], [5.617, 8.76, 15.181], [9.34, 8.886, 21.517], [0.289, 7.146, 19.702], [1.368, 5.387, 21.335], [7.872, 8.885, 22.905], [2.621, 1.877, 22.913], [6.852, 1.865, 19.156], [3.085, 8.794, 17.713], [6.615, 5.392, 21.319], [1.614, 5.363, 19.204], [3.772, 10.627, 23.339], [8.331, 8.897, 17.737], [9.018, 10.635, 23.331], [7.868, 1.884, 22.902], [6.612, 1.885, 21.317], [9.416, 10.523, 15.852], [5.472, 7.174, 19.575], [9.341, 1.888, 21.518], [4.085, 1.878, 21.517], [2.758, 7.096, 19.5], [5.732, 5.308, 17.512], [4.091, 5.381, 21.526], [2.621, 8.876, 22.914], [5.388, 3.705, 19.642], [9.503, 3.584, 17.894], [7.869, 5.384, 22.905], [1.466, 1.877, 19.261], [5.203, 10.63, 21.806], [7.999, 10.637, 19.449], [2.692, 10.807, 19.229], [7.976, 3.743, 19.198], [1.365, 1.889, 21.329], [4.089, 8.878, 21.523], [5.7, 8.823, 17.311], [6.578, 7.136, 23.284], [0.078, 5.33, 17.885], [-0.041, 7.135, 21.814], [5.208, 7.131, 21.811], [2.624, 5.378, 22.919], [9.64, 7.304, 17.995], [4.285, 7.173, 15.785], [9.487, 6.778, 16.131], [2.422, 6.071, 13.839], [7.994, 6.879, 19.119], [3.73, 5.71, 14.87], [3.79, 6.875, 12.307], [8.136, 7.725, 10.351], [4.261, 10.661, 17.718], [0.395, 1.311, 13.562], [6.724, 7.3, 9.459], [4.347, 10.398, 15.377], [9.37, 10.849, 13.377], [1.704, 7.296, 9.826], [7.056, 7.17, 15.14], [8.396, 2.057, 15.278], [0.225, 1.94, 17.669], [8.236, 1.75, 17.569], [3.136, 1.973, 16.67], [3.234, 1.273, 15.046], [8.486, 4.095, 11.932], [3.898, 2.287, 13.766], [5.094, 5.78, 13.683], [4.3, 4.257, 15.673], [3.026, 5.461, 17.65], [6.501, 4.897, 15.313]]}, "run_times": ["melt and quench of 2 cells with the learned potential PET-MAD, 64 runs (166 atoms): 2,985 to 5,822 s each on 4 vCPUs (AMD EPYC, Intel Xeon).", "r²SCAN relaxation, 128 runs (166 atoms): 103 to 894 s each on 16 vCPUs (AMD EPYC, Intel Xeon).", "HSE06 single point, 4 runs (166 atoms): 470 to 863 s each on 16 vCPUs (AMD EPYC, Intel Xeon)."]}